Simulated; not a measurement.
{"formula": "Cd0.879Pb0.121Te", "space_group": "F-43m", "property": "random alloy", "of": {"alloy": "Cd1-xPbxTe", "x": 0.121}, "method": {"name": "r²SCAN+rVV10 on a special quasirandom cell of 66 atoms, at 0 K and without the entropy of mixing; the gap is HSE06's without spin–orbit coupling, self-consistent on one k-point, plus what a dense mesh adds in the end members, and with degenerate band edges averaged", "program": "The DFT code, and icet 4.0 for the arrangement", "known_error": "In our tests on 14 alloys of tetrahedral semiconductors, the gap (with spin–orbit coupling, where that was calculated) was on average 0.2 eV narrower than the measured one (mostly at low temperature); and six alloys' interaction parameters lay on average 0.03 eV from those fitted to phase diagrams, usually above."}, "notes": ["The cell holds only 4 Pb atoms, so it is a rough stand-in for a random alloy.", "The distances are means over each shared site's 4 nearest atoms in the structure that is given, and leave out any bond that the cell has formed since.", "The formation energy is relative to hcp Cd, fcc Pb and trigonal Te."], "caution": "Some of these results are doubtful; see the notes after them.", "values": {"band_gap_eV": 1.57, "band_gap_with_spin_orbit_eV": null, "gap_type": null, "bowing_at_this_x_eV": null, "end_members_gaps_in_this_structure_eV": {"CdTe": 1.57, "PbTe": 0.92}, "mixing_energy_meV_per_atom": 11.3, "interaction_parameter_eV_per_shared_site": 0.212, "formation_energy_eV_per_atom": -0.464, "density_g_per_cm3": 5.95, "volume_Å3_per_atom": 35.11, "volume_above_vegards_law_percent": -2.3, "mean_lengths_of_the_given_structures_bonds_Å": {"Cd–Te": 2.83, "Pb–Te": 3.1}}, "structure": {"cell": {"a": 6.556}, "sites": [[{"Cd": 0.879, "Pb": 0.121}, "4a", 0, 0, 0], ["Te", "4c", 0.25, 0.25, 0.25]], "relaxed_in": "r²SCAN+rVV10", "starting_structure": "one between the relaxed CdTe and PbTe, both begun in the structure of CdTe, which is a measured one from the Crystallography Open Database"}, "ground_state": {"method": "r²SCAN+rVV10", "program": "dft", "energy_above_hull_meV_per_atom": 50}, "notes_on_the_results": {"notes": ["The cell didn't keep the structure that is given, since its atoms moved up to 1.0 Å from their sites and it was strained by 4%, so its values are those of a distorted form.", "The valence top has only 34% of its weight at Γ, unlike an end member's, so the gap counts as neither direct nor indirect. It may be narrower in a larger cell.", "The gap with spin–orbit coupling has no value, since the valence top's levels lie 0.23 eV apart in this cell, and the coupling moves them differently. Taken as it stands, the coupling's change of −0.18 eV would give 1.39 eV.", "The bowing has no value, since a band edge is unlike the end members'. Taken as they stand, the gaps would give 2.44 eV.", "That figure is of the gap at Γ, which is 1.57 eV in CdTe and 3.68 in PbTe.", "By a learned potential, PbTe would distort in this structure and gain 121 meV per atom. Its energy and volume leave that out, while the alloy's cell was free to distort, so the mixing energy may be too low, and the departure from Vegard's law may be the distortion's.", "Among measured and predicted phases the hull is of CdTe (F-43m) and PbTe (Fm-3m), and lies 39 meV per atom below the end members in this structure, from which the mixing energy is taken.", "The structure is the supercell's average, in CdTe's symmetry, and the atoms lie up to 1.01 Å from its sites. A learned potential took the relaxation's first steps, and DFT finished it."]}, "run_times": {"this_property": ["r²SCAN+rVV10 single point, 7 runs (2 atoms): from 3 s (5×5×5 k-mesh) to 14 s (264 k-points) on 4 vCPUs, summing to 51 s.", "r²SCAN+rVV10 relaxation, 5 runs (2 atoms): from 5 s (5×5×5 k-mesh, 5 steps) to 9 s (432 k-points, 3 steps) on 4 vCPUs, summing to 34 s.", "r²SCAN+rVV10 relaxation (66 atoms, 2×2×2 k-mesh, 10 steps): 4.9 min on 16 vCPUs (AMD EPYC).", "r²SCAN+rVV10 single point with band energies, 6 runs (2 atoms): from 2 s (5×5×5 k-mesh, bands at 2 k-points) to 8 s (6×6×6 k-mesh, bands at 69 k-points) on 4 vCPUs, summing to 35 s.", "r²SCAN+rVV10 single point with band energies (66 atoms, 1 k-point, bands at 1 k-point): 28 s on 16 vCPUs (AMD EPYC).", "r²SCAN+rVV10+SOC single point with band energies, 4 runs (2 atoms): from 4 s (5×5×5 k-mesh, with a search for the band edges over many further k-points) to 12 s (33 k-points, bands at 3 k-points) on 4 vCPUs, summing to 31 s.", "r²SCAN+rVV10+SOC single point with band energies (66 atoms, 1 k-point, bands at 1 k-point): 1.8 min on 16 vCPUs (AMD EPYC).", "The learned potential PET-MAD, first guess at the structure, which DFT may not use (2 atoms): 8 s on 4 vCPUs (AMD EPYC).", "The learned potential PET-MAD, relaxations of the shaken end members, with the choice of their supercell (66 atoms): 88 s on 4 vCPUs (Intel Xeon).", "HSE06 single point with band energies, 4 runs (2 atoms, bands at 3 k-points): from 11 s (33 k-points) to 19 s (6×6×6 k-mesh) on 16 vCPUs (AMD EPYC), summing to 59 s.", "icet and the learned potential PET-MAD, search for a special quasirandom structure, and its relaxation to start DFT from (66 atoms): 82 s on 4 vCPUs (AMD EPYC).", "HSE06 single point with unfolded bands (66 atoms, 1 k-point, bands at 1 k-point): 13 min on 32 vCPUs (AMD EPYC).", "Together these used 9.4 vCPU-hours.", "Of these, the runs added for a random alloy's supercell (methods run: r²SCAN+rVV10, a learned potential, HSE06, r²SCAN+rVV10+SOC) used 9.4 vCPU-hours.", "A calculation may also rest on runs that weren't added for it.", "Its runs, timed or not, include those on its pure end members."]}}